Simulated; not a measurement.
{"formula": "CrIrO4", "space_group": "I4_1md", "property": "electric field gradients and quadrupole couplings", "method": {"name": "r²SCAN+U (U = 1 eV on Cr)", "program": "dft", "known_error": "These runs use the DFT code's usual PAW data, as the ground state did."}, "notes": ["The gradients are for atoms at rest. Vzz is the tensor's principal value of largest size. A coupling is the size of eQVzz/h, for the isotope's tabulated quadrupole moment Q (Stone, IAEA, INDC(NDS)-0833, 2021). A site's number counts its element's sites in the structure's order.", "Spin–orbit coupling is left out, which can move the gradients at and beside Ir. In our tests it moved some heavy elements' by next to nothing, and Bi's in Bi₂Se₃ by over half.", "The gradient at Ir depends on how its open d shell is filled, which spin–orbit coupling, left out here, can change. In our tests on four salts of Fe with nearly degenerate d orbitals, the splittings were mostly 1.6 to 3 times too large.", "The remaining notes are on the crystal's structure and ground state.", "A non-collinear magnetic order, of which none was calculated, may be lower.", "The magnetic orders were compared without spin–orbit coupling, which is strong on Ir, and can change which is lowest.", "r²SCAN+U can choose the wrong magnetic order, or give one to a crystal that really has none."], "caution": "Some of these results are doubtful; see the notes after them.", "values": {"sites": {"Cr": {"Vzz_1e21_V_per_m2": 3.31, "asymmetry": 0.27, "isotope": "53Cr", "quadrupole_coupling_size_MHz": 12.0, "highest_NQR_line_MHz": 6.07}, "Ir": {"Vzz_1e21_V_per_m2": -22.6, "asymmetry": 0.31, "Vzz_axis": "along c", "isotope": "191Ir", "quadrupole_coupling_size_MHz": 446, "highest_NQR_line_MHz": 227}, "O1": {"Vzz_1e21_V_per_m2": 7.11, "asymmetry": 0.89, "isotope": "17O", "quadrupole_coupling_size_MHz": 4.4, "highest_NQR_line_MHz": 1.18}, "O2": {"Vzz_1e21_V_per_m2": 7.13, "asymmetry": 0.78, "isotope": "17O", "quadrupole_coupling_size_MHz": 4.42, "highest_NQR_line_MHz": 1.21}}}, "structure": {"cell": {"a": 6.331, "c": 6.099}, "sites": [["Cr", "4a", 0, 0, 0], ["Ir", "4a", 0, 0, 0.4921], ["O", "8b", 0, 0.1956, 0.2426], ["O", "8b", 0, 0.1952, 0.7468]], "relaxed_in": "r²SCAN+U (U = 1 eV on Cr)", "starting_structure": "a calculated one from the Alexandria database"}, "ground_state": {"method": "r²SCAN+U", "program": "dft", "energy_above_hull_meV_per_atom": 0, "magnetic_order": "antiferromagnetic"}, "notes_on_the_results": {"notes": ["By Löwdin's projections in the DFT code, Ir's d orbitals hold 6.89 electrons, and dxy + dx²−y² − (dxz + dyz)/2 − dz² is −0.16, with z along the axis of Vzz. These counts move charge from anions to cations, so they compare only between sites with like neighbours, and to about 0.03 electron. A positive imbalance makes Vzz more positive, but uneven p orbitals, which aren't counted, often outweigh it.", "The gradient at Ir is less sure than the known error says.", "At Cr, O1 and O2, a coarser mesh of k-points may change the gradient by up to a quarter, or by 0.04 × 10²¹ V/m² where it is small.", "The gradients are those of the magnetic state, whose order, uneven filling of the orbitals or slight distortion can give a site a gradient or an asymmetry that the structure's symmetry forbids. Where it makes a site's atoms differ, the largest is given. Vzz runs from −22.6 to −20.2 at Ir, from +3.08 to +3.31 at Cr, from +5.52 to +7.11 at O1 and from +6.44 to +7.13 at O2. An NQR line leaves out the hyperfine field of that order, which would split it.", "Where the asymmetry is near 1, Vzz's sign and axis say little.", "The remaining notes are on the crystal's structure and ground state.", "The electrons with a U may settle in several states, and this is the lowest that a search found in this cell.", "The crystal comes out as a metal with its U, which suits insulators: a U favours moments, and an order of charges or orbitals that would open a gap can be missed.", "Spin–orbit coupling takes the ground state's density of states at the Fermi level from 0.33 to 0.41 per eV per atom."]}, "run_times": {"this_property": ["r²SCAN+U single point with electric field gradients (24 atoms, 768 k-points, spin-polarised): 4.6 min on 16 vCPUs (Intel Xeon).", "r²SCAN+U single point with electric field gradients on a coarser k-mesh as a check (24 atoms, 360 k-points, spin-polarised): 2.0 min on 16 vCPUs (Intel Xeon).", "r²SCAN+U single point (24 atoms, 384 k-points, spin-polarised): 1.8 min on 16 vCPUs (Intel Xeon).", "Together these used 2.2 vCPU-hours."]}}